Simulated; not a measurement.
{"formula": "Rb6Si10O23", "space_group": "Amm2", "property": "relaxed structure and formation energy", "method": {"name": "r²SCAN", "program": "dft", "known_error": "On oxides and halides in our tests, it missed measured formation enthalpies by 0.07 eV per atom and volumes by 1% on average. Its competing phases and elements may have used any of our builds. Put on one zero, their energies agreed within 0.13 meV per atom in nine of ten, but about one magnetic run in fifty ended in another state."}, "notes": ["A learned potential took the relaxation's first steps, and DFT finished it. No distortion of lower symmetry was looked for, except any that an order of spins or orbitals brings, so the crystal may be unstable against one.", "The hull is built from a list of measured and predicted phases of these elements, in the same method. Most of those were relaxed by a learned potential and then loosely by DFT, which in a few left the potential's cell as it was.", "A label such as Rb1 counts that element's sites, in the structure's order.", "The formation energy is relative to bcc Rb, diamond Si and O₂ molecules.", "The relaxed crystal is itself among the listed phases, one from the Materials Project.", "The gap in r²SCAN is typically 20 to 30% too narrow, by our tests."], "values": {"formation_energy_eV_per_atom": -2.822, "energy_above_hull_meV_per_atom": 7, "cohesive_energy_eV_per_atom": 5.81, "band_gap_eV": 5.02, "gap_is_direct": false, "least_direct_gap_eV": 5.12, "density_g_per_cm3": 3.09, "volume_Å3_per_atom": 16.02, "magnetic_order": "none", "dimensions_of_bonding": 3, "is_polar": true, "nearest_neighbours_Å": {"Si–O": 1.57, "Rb–O": 2.99}, "neighbours": {"Rb1": "9 O (4 at 3.02, 1 at 3.14 and 4 at 3.41 Å) [2 more O at 3.90 Å]", "Rb2": "10 O (4 at 3.08, 4 at 3.31 and 2 at 3.33 Å)", "Rb3": "11 O at 3.03 to 3.69 Å and 6 Si (2 at 3.54, 2 at 3.65 and 2 at 3.72 Å) [4 more O at 4.20 to 4.32 Å]", "Rb4": "7 O at 2.99 to 3.42 Å [2 more O at 3.68 Å]", "Si1, Si2 and Si3": "4 O at 1.57 to 1.66 Å [SiO₄ tetrahedron, angles 99 to 117°]", "O1": "2 Si at 1.63 Å (168° apart) and 3 Rb (1 at 3.14 and 2 at 3.41 Å)", "O2 and O6": "1 Si at 1.57 Å and 4 Rb at 2.99 to 3.10 Å", "O3, O4 and O7": "2 Si at 1.60 to 1.65 Å (140 to 150° apart) and 2 Rb at 3.10 to 3.42 Å", "O5": "2 Si at 1.61 and 1.66 Å (132° apart) and 1 Rb at 3.17 Å", "O8": "2 Si at 1.61 and 1.66 Å (133° apart) and 2 Rb at 3.25 and 3.69 Å"}, "shortest_distances_of_other_pairs_Å": {"Si–Si": 2.98, "Rb–Rb": 3.93}, "lowest_mixture_of_other_formulas": [{"formula": "Rb2Si4O9", "space_group": "P-1", "share_of_atoms": 0.769, "formation_energy_eV_per_atom": -2.859, "structure_is_by_analogy": true}, {"formula": "Rb2Si2O5", "space_group": "P2_1/c", "share_of_atoms": 0.231, "formation_energy_eV_per_atom": -2.729, "structure_is_by_analogy": true}], "energy_above_that_mixture_meV_per_atom": 7}, "measured": ["Measured: volume 15.73 Å³/atom (diffraction)."], "structure": {"cell": {"a": 8.122, "b": 16.454, "c": 9.348}, "sites": [["Rb", "2a", 0, 0, 0.0034], ["Rb", "2b", 0.5, 0, 0], ["Rb", "4d", 0, 0.121, 0.6343], ["Rb", "4e", 0.5, 0.1195, 0.6353], ["Si", "4c", 0.2001, 0, 0.3566], ["Si", "8f", 0.1898, 0.204, 0.9429], ["Si", "8f", 0.3117, 0.1697, 0.238], ["O", "2a", 0, 0, 0.3388], ["O", "4c", 0.2589, 0, 0.5161], ["O", "4d", 0, 0.2304, 0.9049], ["O", "4e", 0.5, 0.1743, 0.1809], ["O", "8f", 0.1993, 0.2138, 0.119], ["O", "8f", 0.2434, 0.1196, 0.8805], ["O", "8f", 0.2625, 0.0758, 0.2554], ["O", "8f", 0.2981, 0.2165, 0.3891]], "relaxed_in": "r²SCAN", "before_relaxation": {"source": "a calculated one from the Materials Project", "space_group": "Amm2", "cell": {"a": 8.115, "b": 16.483, "c": 9.327}, "sites": [["Rb", "2a", 0, 0, 0], ["Rb", "2b", 0.5, 0, 0.0041], ["Rb", "4d", 0, 0.1216, 0.635], ["Rb", "4e", 0.5, 0.1185, 0.6396], ["Si", "4c", 0.1997, 0, 0.3578], ["Si", "8f", 0.1902, 0.2036, 0.9453], ["Si", "8f", 0.3119, 0.1698, 0.241], ["O", "2a", 0, 0, 0.3334], ["O", "4c", 0.253, 0, 0.5195], ["O", "4d", 0, 0.2289, 0.9062], ["O", "4e", 0.5, 0.1762, 0.1835], ["O", "8f", 0.1978, 0.2128, 0.1218], ["O", "8f", 0.2461, 0.1197, 0.8821], ["O", "8f", 0.2665, 0.0756, 0.2586], ["O", "8f", 0.2968, 0.2162, 0.3927]]}}, "notes_on_the_results": {"notes": ["Through their 4 O, Si1 and Si2 each share corners with 3 Si (Si–O–Si 132 to 168°). Through its 4 O, Si3 shares corners with 4 Si (Si–O–Si 132 to 150°). That count leaves out Rb.", "Another structure of this formula, a measured one (COD 1528018) in space group Amm2 too but with its atoms arranged differently, lies 6 meV per atom below the crystal. That structure has a formation energy of −2.828 eV per atom and 15.8 Å³ per atom, and is listed with 39 atoms in its primitive cell. On its own mesh of k-points, that structure's gap is 5.1 eV in r²SCAN.", "No moments survive from a start with parallel spins.", "The band gap is indirect, from the zone-boundary point k = (0.5, 1, 0) to Γ. The least direct gap lies at Γ. Here k is in the reciprocal axes of the conventional cell."]}, "run_times": {"relaxation_and_ground_state": ["The learned potential PET-MAD, first guess at the structure, which DFT may not use (39 atoms): 18 s on 4 vCPUs (AMD EPYC).", "r²SCAN single point, 2 runs (39 atoms): 12 s (16 k-points, spin-polarised) and 17 s (72 k-points) on 16 vCPUs (AMD EPYC).", "r²SCAN relaxation (39 atoms, 16 k-points, 5 steps): 14 s on 16 vCPUs (AMD EPYC).", "r²SCAN single point with band energies, 2 runs (39 atoms, 16 k-points): 14 s (bands at 8 k-points) and 27 s (bands at 47 k-points) on 16 vCPUs (AMD EPYC).", "Together these used 24 vCPU-minutes."]}}